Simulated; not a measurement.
{"formula": "MgAuZnGa", "space_group": "R3m", "property": "plasma frequency and Fermi velocity", "method": {"name": "r²SCAN", "program": "The DFT code and BoltzTraP2 26.3.1", "known_error": "In our tests on 28 metals, its plasma frequencies missed the measured ones by 13% in the median and were mostly too high, most of all in the magnets Fe and FeSn, at 1.7 and 2.6 times the measured."}, "notes": ["BoltzTraP2 interpolated the bands from 784 irreducible k-points. The sums over the Fermi surface are at 300 K, without spin–orbit coupling. The plasma frequency is Drude's, unscreened. All electrons are taken to have one mean free path λ, which isn't calculated. Correlations that make electrons heavier are left out."], "structure": {"cell": {"a": 4.358, "c": 13.229}, "sites": [["Mg", "3a", 0, 0, 0], ["Au", "3a", 0, 0, 0.2006], ["Zn", "3a", 0, 0, 0.7833], ["Ga", "3a", 0, 0, 0.5749]], "relaxed_in": "r²SCAN", "starting_structure": "a calculated one from the Alexandria database"}, "values": {"plasma_frequency_eV": 7.38, "rms_fermi_velocity_1e5_m_per_s": 11.9, "resistivity_times_mean_free_path_1e-16_ohm_m2": 11.3, "lowest_plasma_frequency_eV": 6.0, "highest_plasma_frequency_eV": 7.98, "resistivity_times_mean_free_path_along_best_axis_1e-16_ohm_m2": 9.77, "resistivity_times_mean_free_path_along_worst_axis_1e-16_ohm_m2": 16.3}, "ground_state": {"method": "r²SCAN", "program": "dft", "energy_above_hull_meV_per_atom": 65, "magnetic_order": "none"}, "notes_on_the_results": {"notes": ["The plasma frequency is 7.98 eV in the ab plane and 6.00 along c, with a root mean square of 7.38. On their own k-mesh, these sums have 0.26 states per eV and atom at the Fermi level.", "The resistivity times λ is 9.77 × 10⁻¹⁶ Ω m² in the ab plane and 16.3 along c, with a harmonic mean of 11.3.", "The remaining notes are on the crystal's structure and ground state.", "The crystal's relaxation began in space group Cm with 4 atoms in the primitive cell, and ended within 0.03 Å of the higher symmetry of space group R3m."]}, "run_times": {"this_property": ["r²SCAN single point with band energies, 2 runs (4 atoms, 648 k-points): 18 s (bands at 320 k-points) and 19 s (bands at 262 k-points) on 4 vCPUs (AMD EPYC).", "r²SCAN single point with band energies (4 atoms, 648 k-points, bands at 784 k-points): 10 s on 16 vCPUs (AMD EPYC).", "BoltzTraP2, band interpolation and Boltzmann transport, 2 runs (4 atoms, 3 bands): 8 s (262 irreducible k-points) and 11 s (784 irreducible k-points) on 4 vCPUs (AMD EPYC).", "Together these used 6.4 vCPU-minutes."]}}